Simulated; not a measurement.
{"formula": "Mg2V2O7", "space_group": "P-1", "property": "dielectric response", "method": {"name": "r²SCAN perturbation theory, at 0 K", "program": "dft", "known_error": "In our tests against measurements, in r²SCAN, electronic permittivities under 5, in transition metals' compounds, were typically 10% off (4 crystals), and static ones under 20 were 4% off (85, mostly measured at room temperature)."}, "notes": ["The indices and the reflectance, at normal incidence, hold well below the gap and above the vibrations, and the polarisability is by Clausius and Mossotti's relation. A single permittivity is a mean over directions, and the single index and the reflectance follow from the mean electronic permittivity. The principal indices are listed lowest first, and the birefringence is their spread.", "Tensors have x along a and y in the plane of a and b, and a Born tensor is that of the atom at its site's listed position, with a row for each direction of the field. An element's sites are numbered in the structure's order.", "The listed frequencies are harmonic, at Γ and transverse, with each degenerate set given once. Stability away from Γ wasn't calculated.", "The remaining notes are on the crystal's structure and ground state.", "A real form can lie above another if it is made at high pressure or temperature. DFT can also misrank two forms, as r²SCAN puts rutile above anatase, and hcp Co above bcc.", "In our tests on thirteen oxides of pentavalent V, the gap in r²SCAN was from 13% narrower than the measured one to 30% wider, and more often wider."], "structure": {"cell": {"a": 4.93, "b": 5.406, "c": 10.592, "alpha": 101.01, "beta": 102.39, "gamma": 98.56}, "sites": [["Mg", "2i", 0.012, 0.2896, 0.084], ["Mg", "2i", 0.074, 0.2869, 0.5832], ["V", "2i", 0.3575, 0.2906, 0.8634], ["V", "2i", 0.4621, 0.1523, 0.3598], ["O", "2i", 0.1323, 0.4598, 0.7862], ["O", "2i", 0.1925, 0.0783, 0.9329], ["O", "2i", 0.2094, 0.0543, 0.4378], ["O", "2i", 0.2642, 0.6148, 0.5402], ["O", "2i", 0.2929, 0.5812, 0.0448], ["O", "2i", 0.3172, 0.2636, 0.2344], ["O", "2i", 0.3982, 0.1195, 0.7095]], "relaxed_in": "r²SCAN", "starting_structure": "a measured one from the Crystallography Open Database"}, "values": {"static_permittivity": 11.8, "electronic_permittivity": 3.76, "ionic_permittivity": 8.06, "refractive_index": 1.94, "principal_refractive_indices": [1.875, 1.907, 2.031], "birefringence": 0.155, "reflectance_below_the_gap": 0.102, "electronic_polarisability_Å3_per_formula_unit": 15.2, "static_permittivity_tensor": [[9.63, -0.16, -2.17], [-0.16, 8.41, 2.7], [-2.17, 2.7, 17.4]], "electronic_permittivity_tensor": [[3.61, 0.03, -0.09], [0.03, 3.6, 0.15], [-0.09, 0.15, 4.07]], "born_charges_e": [{"site": "Mg1", "mean": 2.56, "tensor": [[2.95, 0.04, -0.13], [0.02, 2.49, -0.16], [0.3, -0.25, 2.24]]}, {"site": "Mg2", "mean": 2.43, "tensor": [[2.51, 0.29, 0.29], [0.47, 2.21, -0.3], [0.18, -0.04, 2.58]]}, {"site": "V1", "mean": 4.37, "tensor": [[3.54, 0.01, -0.48], [-0.12, 3.82, 1.08], [-0.2, 0.3, 5.74]]}, {"site": "V2", "mean": 3.98, "tensor": [[3.64, -0.08, -0.17], [-0.19, 3.9, 0], [-0.76, 0.51, 4.39]]}, {"site": "O1", "mean": -1.81, "tensor": [[-1.74, 0.89, -0.53], [0.95, -1.82, 0.31], [-0.44, 0.48, -1.86]]}, {"site": "O2", "mean": -1.78, "tensor": [[-1.5, -1.03, 0.65], [-0.87, -2.35, 0.61], [0.72, 0.61, -1.5]]}, {"site": "O3", "mean": -1.96, "tensor": [[-2.48, -0.83, 0.88], [-0.74, -1.5, 0.44], [1.12, 0.58, -1.9]]}, {"site": "O4", "mean": -1.85, "tensor": [[-1.74, -0.66, -0.78], [-0.81, -1.94, -0.67], [-0.97, -0.81, -1.89]]}, {"site": "O5", "mean": -2.02, "tensor": [[-2.34, -0.29, -0.53], [-0.51, -1.35, -0.81], [-0.94, -0.76, -2.37]]}, {"site": "O6", "mean": -1.56, "tensor": [[-1.05, 0.42, -0.62], [0.47, -1.47, 1.02], [-0.58, 0.89, -2.15]]}, {"site": "O7", "mean": -2.35, "tensor": [[-1.78, 1.23, 1.43], [1.34, -1.98, -1.53], [1.57, -1.52, -3.28]]}], "infrared_active_frequencies_cm-1": [96, 108, 120, 166, 178, 214, 220, 240, 266, 282, 294, 318, 331, 340, 347, 365, 373, 382, 385, 443, 477, 482, 535, 680, 799, 811, 821, 879, 888, 997], "permittivity_that_each_adds": [0.24, 1.68, 0.05, 0.52, 0.24, 0.26, 0.18, 0.12, 0.61, 0.21, 0.23, 0.69, 0.04, 0.27, 0.09, 0.27, 0.13, 0.34, 0.0, 0.28, 0.01, 0.06, 0.15, 0.6, 0.28, 0.33, 0.06, 0.05, 0.03, 0.08], "other_optical_frequencies_cm-1": [69, 122, 129, 154, 164, 177, 209, 227, 242, 250, 263, 284, 295, 322, 338, 344, 349, 360, 378, 398, 402, 410, 423, 432, 475, 538, 749, 788, 857, 875, 901, 922, 1039], "highest_polar_longitudinal_frequency_cm-1": 1052}, "measured": ["Measured: static permittivity 10.5 (polycrystal, microwave dielectric measurement)."], "ground_state": {"method": "r²SCAN", "program": "dft", "energy_above_hull_meV_per_atom": 9, "magnetic_order": "none"}, "notes_on_the_results": {"notes": ["Of the 8.06 that the ions add to the mean permittivity, 1.68 comes from the vibration at 108 cm⁻¹ (kinetic energy 63% O, 20% V and 17% Mg) and 0.69 from that at 318 cm⁻¹ (50% Mg and 42% O). The lowest vibration that adds 0.1 or more is at 96 cm⁻¹ (48% O, 30% V and 22% Mg), and adds 0.24. The polar vibrations' mean frequency, weighted by what each adds and taken over inverse squares, is 181 cm⁻¹.", "The lowest optical vibration's kinetic energy is 57% O and 42% V, and the highest one's 77% O and 22% V.", "The structure's symmetry forbids piezoelectricity.", "The remaining notes are on the crystal's structure and ground state.", "The crystal lies 9 meV per atom above another structure of this formula, a measured one (COD 9009746) in space group P2_1/c."]}, "run_times": {"this_property": ["r²SCAN DFPT Γ-point phonons, permittivity and Born charges with their ground state (22 atoms, 40 k-points): 2.4 min on one H100 GPU."]}}